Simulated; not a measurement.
{"formula": "CoIrGa2", "space_group": "Fm-3m", "property": "orbital make-up of the electronic states", "method": {"name": "r²SCAN, with Löwdin's projections of the states", "program": "our DFT code", "known_error": "In our tests on 61 crystals, our DFT code and VASP agreed within 0.05 eV on a centre and 1 point on a share nine times in ten, but another choice of orbitals often changes a share by 10 to 60% of itself, and typically moves a centre by 0.1 eV, or by 0.3 for an early metal's d and 0.7 for a metal's p."}, "notes": ["Our DFT code projects the states on free atoms' orbitals, made orthogonal by Löwdin's method, and our own script averages over energy, so counts and shares are approximate.", "A shell's centre is the mean energy of the middle 80% of its filled states, over all its element's atoms, and its marks are the means around their 10% and 90% points. Its count includes its share of the bonds, so a formally empty shell has one too.", "Energies are from the Fermi level, and states are counted down to −12 eV, or −17 for Ga 4s and Ga 4p. A shell may have gaps between its marks, so its centre is a mean and needn't be a level. Weight in a distant band can pull a mark far out, and the centre too.", "Densities of states are of both spins, and are converged to about 5%, except beside narrow peaks and in dips. Those at the Fermi level are averaged over about 0.1 eV, so beside a steep edge they take in its tail.", "The rest of the states lies in shells that aren't named, such as most elements' outer s, or in no orbital, as between the atoms. Most metals' empty p shells aren't projected on, so their neighbours' counts and shares take in part of that weight.", "These states are calculated without spin–orbit coupling, which would split Ir 5d.", "The remaining notes are on the crystal's structure and ground state.", "r²SCAN puts the magnetic metals Cr, Fe and Co too low in energy beside many of their compounds, so one that has been made can seem unstable, most of all where that element is among its competing phases.", "r²SCAN can give a metal moments that are too large, or that the real one lacks, and can choose the wrong order."], "structure": {"cell": {"a": 5.93}, "sites": [["Co", "4a", 0, 0, 0], ["Ir", "4b", 0.5, 0.5, 0.5], ["Ga", "8c", 0.25, 0.25, 0.25]], "relaxed_in": "r²SCAN", "starting_structure": "a calculated one from the Materials Project"}, "values": {"filled_shells": {"Co 3d": {"electrons_per_atom": 7.9, "centre_eV": -1.88, "lower_mark_eV": -4.0, "upper_mark_eV": -0.7}, "Ir 5d": {"electrons_per_atom": 8.1, "centre_eV": -3.3, "lower_mark_eV": -6.1, "upper_mark_eV": -1.2}, "Ga 4s": {"electrons_per_atom": 1.0, "centre_eV": -8.14, "lower_mark_eV": -10.9, "upper_mark_eV": -4.7}, "Ga 4p": {"electrons_per_atom": 2.3, "centre_eV": -4.86, "lower_mark_eV": -9.3, "upper_mark_eV": -1.4}}, "states_at_the_fermi_level_per_eV_per_atom": 0.25, "mean_states_per_eV_per_atom_in_ranges_from_the_fermi_level": {"−1.5 to 0 eV": 0.84, "−0.3 to 0 eV": 0.26, "0 to 0.3 eV": 0.25, "0 to 1.5 eV": 0.36}, "shares_at_the_fermi_level_percent": {"Co 3d": 34, "Ir 5d": 27, "Ga 4p": 24, "Ga 4s": 5, "the rest": 10}, "states_at_the_fermi_level_per_eV_per_atom_of_its_element": {"Co 3d": 0.34, "Ir 5d": 0.27, "Ga 4s": 0.024, "Ga 4p": 0.12}}, "ground_state": {"method": "r²SCAN", "program": "our DFT code", "energy_above_hull_meV_per_atom": 33, "magnetic_order": "antiferromagnetic"}, "notes_on_the_results": {"notes": ["Within 1.5 eV of the Fermi level the density of states, per eV and atom and averaged over about 0.1 eV, is highest (1.48) at −0.85 eV. Within 1.5 eV of the Fermi level it is lowest (0.23) at +0.45 eV."]}, "run_times": {"this_property": ["Our DFT code, r²SCAN single point with density of states (8 atoms, 486 k-points, 2,816-point k-mesh for the density of states, spin-polarised): 24 s on 16 vCPUs (AMD EPYC)."]}}